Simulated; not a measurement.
{"formula": "C8H4O4Sn", "space_group": "C2", "property": "Mössbauer parameters", "of": {"nucleus": "119Sn"}, "method": {"name": "r²SCAN+rVV10", "program": "dft", "known_error": "In our tests its isomer shifts missed 27 measured ones by 0.12 mm/s on average, and its splittings were typically a quarter off, and too large for tin(II)."}, "notes": ["The parameters are for atoms at rest. Velocities are for the γ ray of 23.87 keV. The splitting has the sign of eQVzz, for the excited level's tabulated quadrupole moment Q of −132 mb (Stone, IAEA, INDC(NDS)-0833, 2021).", "The isomer shift is against CaSnO₃ or SnO₂, from the density at the nucleus by a straight line that is fitted to the measured shifts of 27 sites. How well it ranks similar crystals hasn't been tested.", "Spin–orbit coupling is left out, which can move the gradients at and beside Sn. In our tests it moved some heavy elements' by next to nothing, and Bi's in Bi₂Se₃ by over half.", "The remaining notes are on the crystal's structure and ground state.", "The gap in r²SCAN+rVV10 is typically 20 to 30% too narrow, by our tests."], "values": {"sites": {"Sn": {"isomer_shift_mm_per_s": 3.44, "quadrupole_splitting_mm_per_s": 1.77, "Vzz_1e21_V_per_m2": -20.8, "asymmetry": 0.39, "Vzz_axis": "at 28° to its shortest bond (to O)"}}}, "structure": {"cell": {"a": 14.114, "b": 4.783, "c": 12.671, "beta": 118.56}, "sites": [["Sn", "4c", 0.1362, -0.0147, 0.045], ["H", "4c", 0.0849, 0.0389, 0.6417], ["H", "4c", 0.0999, 0.2273, 0.473], ["H", "4c", 0.2079, 0.6442, 0.296], ["H", "4c", 0.247, 0.0349, 0.4395], ["C", "4c", 0.0199, 0.3993, 0.1557], ["C", "4c", 0.02, 0.9506, 0.6536], ["C", "4c", 0.0401, 0.6277, 0.244], ["C", "4c", 0.0428, 0.739, 0.7377], ["C", "4c", 0.0839, 0.057, 0.4101], ["C", "4c", 0.1445, 0.7332, 0.3102], ["C", "4c", 0.1572, 0.6424, 0.8043], ["C", "4c", 0.1663, 0.9492, 0.3916], ["O", "4c", 0.0736, 0.2927, 0.8946], ["O", "4c", 0.0969, 0.3326, 0.1366], ["O", "4c", 0.1935, 0.4832, 0.7549], ["O", "4c", 0.2189, 0.742, 0.9101]], "relaxed_in": "r²SCAN+rVV10", "starting_structure": "a measured one from the Crystallography Open Database"}, "ground_state": {"method": "r²SCAN+rVV10", "program": "dft", "energy_above_hull_meV_per_atom": 233, "magnetic_order": "none"}, "notes_on_the_results": {"notes": ["By Löwdin's projections, Sn's valence shell holds 1.76 s and 1.30 p electrons, of which the p orbital along the axis of Vzz holds 0.58 electrons, and the two across it 0.36 each on average. These counts move charge from anions to cations, so they compare only between sites with like neighbours, and to about 0.03 electron. In our tests such counts followed large changes of a gradient, but not always those of about 10%. In a few test crystals an s electron was worth about +3.6 mm/s of shift, and a p electron −0.4."]}, "run_times": {"this_property": ["r²SCAN+rVV10 single point with electric field gradients (34 atoms, 108 k-points): 20 s on 16 vCPUs (AMD EPYC).", "r²SCAN+rVV10 single point (34 atoms, 108 k-points): 36 s on 16 vCPUs (AMD EPYC).", "Together these used 15 vCPU-minutes."]}}